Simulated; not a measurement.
{"formula": "CaMoF5", "space_group": "C2/c", "property": "orbital make-up of the electronic states", "method": {"name": "r²SCAN+U (U = 2.7 eV on Mo), with Löwdin's projections of the states", "program": "our DFT code", "known_error": "In our tests on eleven compounds of Cr to Ni, VASP's U, which acts on other orbitals than our DFT code's, gave the d states 1 to 9 points more of the valence edge, in one made the lowest empty state another band's, and moved the d states' centre up by up to 0.4 eV and the anion's p down by up to 0.6 in the five where those were compared, while another choice of orbitals often changes a share by 10 to 60% of itself."}, "notes": ["Our DFT code projects the states on free atoms' orbitals, made orthogonal by Löwdin's method, and our own script averages over energy, so counts and shares are approximate.", "A shell's centre is the mean energy of the middle 80% of its filled states, over all its element's atoms, and its marks are the means around their 10% and 90% points. Its count includes its share of the bonds, so a formally empty shell has one too.", "What a shell has below the lowest energy that is counted, as in the 2s bands of N, O and F, is left out, so its count can be short.", "Energies are from the valence-band top, and states are counted down to −12 eV. A shell may have gaps between its marks, so its centre is a mean and needn't be a level. Weight in a distant band can pull a mark far out, and the centre too.", "The U lowers the filled states of the shell that it acts on and raises the empty ones, so these figures depend on its size.", "The shares of the highest filled and the lowest empty state are means over any states that are degenerate with them. Those within 0.3 eV can differ, since a flatter band nearby can outweigh that state.", "The rest of the states lies in shells that aren't named, such as most elements' outer s, or in no orbital, as between the atoms. Most metals' empty p shells aren't projected on, so their neighbours' counts and shares take in part of that weight.", "The empty d shell of Ca is projected on for the shares, and not for the counts.", "The d shell of Ca is wide enough to take in part of the neighbours' states, so its weight in the filled states can be too high.", "The remaining notes are on the crystal's structure and ground state.", "The gap in r²SCAN+U may be too narrow, but a U on Mo or W can also open a gap in a crystal that is really a metal.", "r²SCAN+U can choose the wrong magnetic order, or give one to a crystal that really has none."], "caution": "The crystal's structure or ground state is in some doubt; see the notes after the results.", "structure": {"cell": {"a": 9.272, "b": 6.746, "c": 7.821, "beta": 114.61}, "sites": [["Ca", "4e", 0, 0.4625, 0.25], ["Mo", "4a", 0, 0, 0], ["F", "4e", 0, 0.1056, 0.25], ["F", "8f", 0.0108, 0.3035, 0.9684], ["F", "8f", 0.2399, 0.0263, 0.6253]], "relaxed_in": "r²SCAN+U (U = 2.7 eV on Mo)", "starting_structure": "a calculated one from the Alexandria database"}, "values": {"filled_shells": {"Mo 4d": {"electrons_per_atom": 3.8, "centre_eV": -2.79, "lower_mark_eV": -6.5, "upper_mark_eV": -0.2}, "F 2p": {"electrons_per_atom": 5.7, "centre_eV": -4.6, "lower_mark_eV": -6.3, "upper_mark_eV": -3.4}}, "shares_within_0.3_eV_of_the_valence_band_top_percent": {"Mo 4d": 65, "F 2p": 32, "Ca 3d": 1, "the rest": 2}, "shares_within_0.3_eV_of_the_conduction_band_bottom_percent": {"Mo 4d": 72, "F 2p": 8, "Ca 3d": 2, "the rest": 18}, "shares_of_the_highest_filled_state_percent": {"Mo 4d": 64, "F 2p": 33, "the rest": 3}, "shares_of_the_lowest_empty_state_percent": {"Mo 4d": 63, "F 2p": 5, "Ca 3d": 4, "the rest": 28}, "other_spins_edge_below_the_valence_band_top_eV": 3.14, "other_spins_edge_above_the_conduction_band_bottom_eV": 0.33, "top_and_bottom_have_opposite_spins": false}, "ground_state": {"method": "r²SCAN+U", "program": "our DFT code", "energy_above_hull_meV_per_atom": 32, "magnetic_order": "ferromagnetic", "kind_of_order_is_decided_in_this_method": false}, "notes_on_the_results": {"notes": ["The remaining notes are on the crystal's structure and ground state.", "The magnetic order is undecided, since the lowest states are too close to rank with confidence.", "The gap depends on the order: in r²SCAN+U and on the same k-points, another state, with opposed spins and no net moment, has a gap that is 0.44 eV wider."]}, "run_times": {"this_property": ["Our DFT code, r²SCAN+U single point with density of states, 2 runs (14 atoms, 100 k-points, 968-point k-mesh for the density of states, spin-polarised): 47 s each on 16 vCPUs (AMD EPYC).", "Of these, the runs added for the analysis of the shells (methods run: r²SCAN+U) used 13 vCPU-minutes.", "Of these, the runs added for the analysis of the band edges (methods run: r²SCAN+U) used 13 vCPU-minutes.", "A calculation may also rest on runs that weren't added for it."]}}